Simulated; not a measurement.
{"formula": "Ce3Sn7", "space_group": "Cmmm", "property": "magnetic moments under pressure", "method": {"name": "r²SCAN, from cells of slightly less and more volume with the shape and atoms relaxed, at 0 K", "program": "dft", "known_error": "In our tests of r²SCAN on three strongly magnetic metals, the net moment's fall with pressure was within 12% of the measured one in two of them, but three times too small in YFe₂, and in 29 crystals whose d ln m/d ln V was 1 or more, another meta-GGA found no magnetic order in half, and typically differed by a factor of two in the rest."}, "notes": ["The values leave out spin–orbit coupling.", "The remaining notes are on the crystal's structure and ground state.", "r²SCAN leaves the 4f electron of trivalent Ce at the Fermi level, which can make an insulator a metal. A partly filled 4f shell has several states in r²SCAN, and a calculation can end in one that is up to 0.1 eV per atom above the lowest.", "r²SCAN can give a metal moments that are too large, or that the real one lacks, and can choose the wrong order."], "caution": "Some of these results are doubtful; see the notes after them.", "structure": {"cell": {"a": 4.554, "b": 26.01, "c": 4.639}, "sites": [["Ce", "2a", 0, 0, 0], ["Ce", "4i", 0, 0.183, 0], ["Sn", "2c", 0.5, 0, 0.5], ["Sn", "4i", 0, 0.4071, 0], ["Sn", "4j", 0, 0.0939, 0.5], ["Sn", "4j", 0, 0.2878, 0.5]], "relaxed_in": "r²SCAN", "starting_structure": "a calculated one from the Materials Project"}, "values": {"log_moment_slope_with_log_volume": null, "hydrostatic_bulk_modulus_GPa": null}, "ground_state": {"method": "r²SCAN", "program": "dft", "energy_above_hull_meV_per_atom": 0, "magnetic_order": "antiferromagnetic"}, "notes_on_the_results": {"notes": ["Under pressure the cell's shape doesn't follow smoothly, so the numbers that follow may be far off, and don't count as results. With 2% less and more volume (steps of 0.02 in ln V), and the shape and atoms relaxed, in the same magnetic order, the pressure changes by +1.08 and −1.09 GPa, which is a bulk modulus of 54.3 GPa. Each 1% of volume changes a by 0.30%, b by 0.53% and c by 0.16%. The integral of the spin density's size, which is 0.34 μB per atom, changes by +0.73% when squeezed and by +4.11% when stretched. Those make no single slope, as where the spin state changes. The squeezed side alone gives a d ln m/d ln V of −0.36 and the stretched side 2.06, and neither counts as a result.", "Its elastic constants didn't settle whether the structure is mechanically stable, and these results are for it with its symmetry kept.", "The remaining notes are on the crystal's structure and ground state.", "A further run with spin–orbit coupling ended with markedly other moments than the ground state's, which may or may not be the coupling's doing."]}, "run_times": {"this_property": ["r²SCAN relaxation in a fixed cell, 9 runs (20 atoms, 180 k-points, spin-polarised): from 5.2 min (2 steps) to 14 min (4 steps) on 16 vCPUs (AMD EPYC), summing to 81 min."]}}